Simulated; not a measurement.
{"formula": "PbAcO2F", "space_group": "P2_1/m", "property": "band gap", "method": {"name": "HSE06, without phonons or spin–orbit coupling, but for the values that name the coupling", "program": "dft", "known_error": "In our tests on 150 semiconductors to which it gave 1 to 4 eV, HSE06 missed the measured gap by 0.3 eV on average, and was up to about 1 eV too narrow in ionic ones."}, "notes": ["The change that spin–orbit coupling makes to the gap is from HSE06 made self-consistent with it.", "In our tests on five halides of Tl or Pb, HSE06's gap with the coupling was 0.4 to 1.0 eV narrower than the measured one.", "Coordinates of k are in the reciprocal axes of the conventional cell."], "structure": {"cell": {"a": 7.047, "b": 4.103, "c": 8.015, "beta": 111.72}, "sites": [["Pb", "2e", 0.2345, 0.25, 0.043], ["Ac", "2e", 0.7535, 0.25, 0.5531], ["O", "2e", 0.3846, 0.25, 0.3598], ["O", "2e", 0.8844, 0.25, 0.8843], ["F", "2e", 0.1393, 0.25, 0.5969]], "relaxed_in": "r²SCAN", "starting_structure": "a calculated one from the Alexandria database"}, "values": {"band_gap_eV": 3.62, "gap_type": "indirect", "valence_top_at": "Γ", "conduction_bottom_at": "zone-boundary point k = (0, 0, 0.5)", "least_direct_gap_eV": 3.73, "least_direct_gap_at": "zone-boundary point k = (0, 0, 0.5)", "band_gap_with_spin_orbit_eV": 3.53, "least_direct_gap_with_spin_orbit_eV": 3.64}, "ground_state": {"method": "r²SCAN", "program": "dft", "energy_above_hull_meV_per_atom": 72, "band_gap_eV": 2.99, "band_gap_with_spin_orbit_eV": 2.91, "magnetic_order": "none"}, "run_times": {"this_property": ["HSE06 single point with band energies (10 atoms, 50 k-points, bands at 3 k-points): 24 s on 16 vCPUs (Intel Xeon).", "HSE06 single point (10 atoms, 16 k-points): 10 s on 16 vCPUs (Intel Xeon).", "HSE06+SOC single point (10 atoms, 16 k-points): 3.1 min on 32 vCPUs (Intel Xeon).", "Together these used 1.8 vCPU-hours."]}}